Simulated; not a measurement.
{"formula": "CaAu2SnS4", "space_group": "I222", "property": "Seebeck coefficient against doping and temperature", "of": {"carriers": "electrons"}, "method": {"name": "Boltzmann equation at a constant relaxation time, on r²SCAN's bands with spin–orbit coupling and without rVV10", "program": "The DFT code and BoltzTraP2 26.3.1", "known_error": "In our only tests with gaps over 1 eV in r²SCAN, on three oxides and TiCoSb, whose gaps reach 2.2 eV, it fell short of all 14 measured coefficients, typically by a third."}, "notes": ["BoltzTraP2 interpolated the bands from 188 k-points that symmetry leaves distinct, and misses further points near the edges by about 1 meV.", "Each mass is that of one parabolic band with as many electrons and the same conductivity or Seebeck coefficient.", "The values without an axis are for grains of all orientations side by side.", "While one sign of carrier conducts, the coefficient depends on how the relaxation time changes with energy, and not on its length. The second set of values has scattering in proportion to the density of states, which in doped crystals missed measurements by more, nearly always falling short, and sometimes had the wrong sign.", "The highest power factor is sought among the dopings of 10¹⁷ to 10²¹ per cm³ that give the coefficient the carriers' own sign, and leave the Fermi level within 0.5 eV of the gap.", "Doping only moves the Fermi level in the static crystal's bands, which is crude at 10²¹ per cm³. Phonon drag and polarons are left out, and whether the crystal can be so doped or so heated isn't calculated.", "The remaining notes are on the crystal's structure and ground state.", "The gap in r²SCAN+rVV10 is typically 20 to 30% too narrow, by our tests."], "structure": {"cell": {"a": 6.436, "b": 7.096, "c": 8.528}, "sites": [["Ca", "2a", 0, 0, 0], ["Au", "4h", 0.5, 0.2819, 0], ["Sn", "2d", 0, 0.5, 0], ["S", "8k", 0.2091, 0.2891, 0.8404]], "relaxed_in": "r²SCAN+rVV10", "starting_structure": "a calculated one from the Alexandria database"}, "values": {"net_doping_per_cm3": [1e+18, 1e+19, 1e+20, 1e+21], "seebeck_coefficient_microvolt_per_K": {"300 K": [-409, -216, -69, -17], "600 K": [-496, -300, -124, -37], "900 K": [-552, -356, -172, -55]}, "seebeck_coefficient_with_scattering_by_density_of_states_microvolt_per_K": {"300 K": [-362, -174, -37, 56], "600 K": [-444, -249, -75, 56], "900 K": [-494, -297, -111, 38]}, "seebeck_coefficient_by_axis_microvolt_per_K": {"a": {"300 K": [-410, -218, -70, -20], "600 K": [-498, -302, -127, -41], "900 K": [-556, -359, -175, -59]}, "b": {"300 K": [-405, -213, -65, -17], "600 K": [-491, -295, -119, -31], "900 K": [-546, -349, -165, -46]}, "c": {"300 K": [-417, -225, -76, -6], "600 K": [-507, -311, -133, -38], "900 K": [-562, -366, -180, -64]}}, "conductivity_over_relaxation_time_1e18_per_ohm_m_s": {"300 K": [0.059, 0.59, 5.3, 23], "600 K": [0.055, 0.54, 4.9, 21], "900 K": [0.046, 0.46, 4.1, 18]}, "conductivity_over_relaxation_time_by_axis_1e18_per_ohm_m_s": {"a": {"300 K": [0.074, 0.74, 6.8, 31], "600 K": [0.069, 0.69, 6.3, 28], "900 K": [0.059, 0.59, 5.3, 24]}, "b": {"300 K": [0.08, 0.79, 6.8, 26], "600 K": [0.072, 0.71, 6.2, 24], "900 K": [0.059, 0.58, 5.1, 21]}, "c": {"300 K": [0.024, 0.24, 2.4, 10], "600 K": [0.024, 0.24, 2.3, 10], "900 K": [0.021, 0.21, 1.9, 9.1]}}, "undoped_seebeck_coefficient_microvolt_per_K": {"900 K": -110}, "undoped_seebeck_coefficient_with_scattering_by_density_of_states_microvolt_per_K": {"900 K": -348}, "undoped_seebeck_coefficient_by_axis_microvolt_per_K": {"a": {"900 K": -556}, "b": {"900 K": -49}, "c": {"900 K": 317}}, "undoped_conductivity_over_relaxation_time_1e18_per_ohm_m_s": {"900 K": 0.0011}, "undoped_conductivity_over_relaxation_time_by_axis_1e18_per_ohm_m_s": {"a": {"900 K": 0.001}, "b": {"900 K": 0.0015}, "c": {"900 K": 0.00087}}, "undoped_carriers_of_each_sign_per_cm3": {"900 K": 1.4e+16}, "fermi_level_above_the_conduction_band_bottom_eV": {"300 K": [-0.06, 0.01, 0.14, 0.46], "600 K": [-0.17, -0.05, 0.12, 0.42], "900 K": [-0.32, -0.13, 0.08, 0.38]}, "conductivity_mass_in_electron_masses": {"300 K": [0.47, 0.48, 0.53, 1.2], "600 K": [0.52, 0.52, 0.57, 1.4], "900 K": [0.61, 0.61, 0.69, 1.6]}, "seebeck_mass_in_electron_masses": {"300 K": [0.52, 0.51, 0.51, 0.56], "600 K": [0.51, 0.51, 0.51, 0.61], "900 K": [0.53, 0.53, 0.54, 0.62]}, "highest_power_factor_over_relaxation_time_1e10_W_per_m_K2_s": {"300 K": 3.2, "600 K": 7.8, "900 K": 12}, "doping_at_that_power_factor_per_cm3": {"300 K": 3e+19, "600 K": 7e+19, "900 K": 1e+20}, "seebeck_coefficient_at_that_power_factor_microvolt_per_K": {"300 K": -142, "600 K": -150, "900 K": -161}, "gap_of_these_bands_eV": 1.34}, "ground_state": {"method": "r²SCAN+rVV10", "program": "dft", "energy_above_hull_meV_per_atom": 90, "magnetic_order": "none"}, "notes_on_the_results": {"notes": ["The bands have a gap of 1.34 eV, against a gap of 1.41 eV without spin–orbit coupling.", "Within 0.3 eV of their bottom, the conduction bands have minima at Γ (one valley).", "The undoped values hang on the gap, and the coefficient above all on the assumption that electrons and holes have the same relaxation time. At 900 K they hold only for a perfect crystal, since a real one's defects can outnumber so few carriers. At 300 and 600 K the gap is too wide for the sums to give them."]}, "run_times": {"this_property": ["r²SCAN single point, 2 runs (8 atoms): 10 s (48 k-points) and 19 s (192 k-points) on 4 vCPUs (AMD EPYC).", "r²SCAN single point with band energies, 2 runs (8 atoms, 48 k-points): 9 s (bands at 8 k-points) and 25 s (bands at 70 k-points) on 4 vCPUs (AMD EPYC).", "r²SCAN+SOC single point with band energies, 3 runs (8 atoms, 48 k-points): from 8 s (bands at 38 k-points) to 30 s (bands at 87 k-points) on 16 vCPUs (AMD EPYC), summing to 53 s.", "BoltzTraP2, band interpolation and Boltzmann transport (8 atoms, 10 bands, 188 irreducible k-points): 5 s on 4 vCPUs (Intel Xeon).", "BoltzTraP2, band interpolation and search for valleys (8 atoms, 10 bands, 188 irreducible k-points): 2 s on 4 vCPUs (Intel Xeon).", "Together these used 19 vCPU-minutes."]}}